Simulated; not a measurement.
{"formula": "Ba3Ca2Au4", "space_group": "C2/m", "property": "plasma frequency and Fermi velocity", "method": {"name": "r²SCAN", "program": "The DFT code and BoltzTraP2 26.3.1", "known_error": "In our tests on 28 metals, its plasma frequencies missed the measured ones by 13% in the median and were mostly too high, most of all in the magnets Fe and FeSn, at 1.7 and 2.6 times the measured."}, "notes": ["BoltzTraP2 interpolated the bands from 1528 irreducible k-points. The sums over the Fermi surface are at 300 K, without spin–orbit coupling. The plasma frequency is Drude's, unscreened. All electrons are taken to have one mean free path λ, which isn't calculated. Correlations that make electrons heavier are left out."], "values": {"plasma_frequency_eV": 2.32, "rms_fermi_velocity_1e5_m_per_s": 2.72, "resistivity_times_mean_free_path_1e-16_ohm_m2": 28.8, "lowest_plasma_frequency_eV": 2.03, "highest_plasma_frequency_eV": 2.5, "resistivity_times_mean_free_path_along_best_axis_1e-16_ohm_m2": 24.9, "resistivity_times_mean_free_path_along_worst_axis_1e-16_ohm_m2": 35.9}, "structure": {"cell": {"a": 13.944, "b": 4.555, "c": 10.339, "beta": 115.78}, "sites": [["Ba", "2a", 0, 0, 0], ["Ba", "4i", 0.3832, 0, 0.283], ["Ca", "4i", 0.3179, 0, 0.6498], ["Au", "4i", 0.0833, 0, 0.44], ["Au", "4i", 0.2929, 0, 0.9282]], "relaxed_in": "r²SCAN", "starting_structure": "a calculated one from the Alexandria database"}, "ground_state": {"method": "r²SCAN", "program": "dft", "energy_above_hull_meV_per_atom": 74, "magnetic_order": "none"}, "notes_on_the_results": {"notes": ["The plasma frequency is 2.50 eV along b, 2.40 at 4° from the normal to the ab plane and 2.03 at 4° from a, with a root mean square of 2.32. On their own k-mesh, these sums have 0.91 states per eV and atom at the Fermi level.", "The resistivity times λ is 24.9 × 10⁻¹⁶ Ω m² along b, 27.7 at 11° from the normal to the ab plane and 35.9 at 11° from a, with a harmonic mean of 28.8."]}, "run_times": {"this_property": ["r²SCAN single point with band energies, 8 runs (9 atoms, 144 k-points): from 13 s (bands at 320 k-points) to 34 s (bands at 764 k-points) on 16 vCPUs (AMD EPYC), summing to 2.9 min.", "BoltzTraP2, band interpolation and Boltzmann transport, 4 runs (9 atoms, 6 bands): from 2 s (72 irreducible k-points) to 12 s (1,528 irreducible k-points) on 4 vCPUs (Intel Xeon), summing to 20 s.", "Together these used 48 vCPU-minutes."]}}